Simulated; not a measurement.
{"formula": "Y3Fe2Si4", "space_group": "C2/m", "property": "relaxed structure and formation energy", "method": {"name": "r²SCAN", "program": "dft", "known_error": "On magnetic metals in our tests, it missed measured formation enthalpies by 0.08 eV per atom and volumes by 2% on average. Its competing phases and elements may have used any of our builds. Put on one zero, their energies agreed within 0.13 meV per atom in nine of ten, but about one magnetic run in fifty ended in another state."}, "notes": ["A learned potential took the relaxation's first steps, and DFT finished it. No distortion of lower symmetry was looked for, except any that an order of spins or orbitals brings, so the crystal may be unstable against one.", "The hull is built from a list of measured and predicted phases of these elements, in the same method. Most of those were relaxed by a learned potential and then loosely by DFT, which in a few left the potential's cell as it was.", "In our tests the cohesive energies of 22 transition metals missed by 0.4 eV per atom on average, and a compound carries its elements' errors in proportion.", "The states at the Fermi level are averaged over about 0.1 eV.", "A label such as Y1 counts that element's sites, in the structure's order.", "The formation energy is relative to hcp Y (ferromagnetic in r²SCAN, unlike the real metal; the moments lower that metal by about 40 meV per Y atom), ferromagnetic bcc Fe and diamond Si.", "Our list of phases has no other structure of this formula, so none was compared.", "r²SCAN puts the magnetic metals Cr, Fe and Co too low in energy beside many of their compounds, so one that has been made can seem unstable, most of all where that element is among its competing phases. In our tests, the formation energies of CoSb, Co₂P, Zr₂Co, HfCo₂, FeGe, FeSi and Cr₃Si lay about 0.1 to 0.2 eV per atom above measured ones, but those of Pt's alloys with Cr or Fe (CrPt₃, FePt, FePt₃ and Fe₃Pt) lay about as far below.", "r²SCAN can give a metal moments that are too large, or that the real one lacks, and can choose the wrong order."], "caution": "Some of these results are doubtful; see the notes after them.", "structure": {"cell": {"a": 10.547, "b": 4.089, "c": 7.991, "beta": 107.6}, "sites": [["Y", "2a", 0, 0, 0], ["Y", "4i", 0.3783, 0, 0.3079], ["Fe", "4i", 0.3159, 0, 0.6491], ["Si", "4i", 0.1055, 0, 0.4095], ["Si", "4i", 0.2809, 0, 0.9252]], "relaxed_in": "r²SCAN", "before_relaxation": {"source": "a calculated one from the Alexandria database", "space_group": "C2/m", "cell": {"a": 10.506, "b": 4.075, "c": 7.867, "beta": 107.38}, "sites": [["Y", "2a", 0, 0, 0], ["Y", "4i", 0.3838, 0, 0.3064], ["Fe", "4i", 0.3118, 0, 0.6389], ["Si", "4i", 0.1098, 0, 0.4067], ["Si", "4i", 0.2807, 0, 0.9177]]}}, "values": {"formation_energy_eV_per_atom": -0.655, "energy_above_hull_meV_per_atom": 66, "cohesive_energy_eV_per_atom": 5.14, "band_gap_eV": 0.0, "states_at_fermi_level_per_eV_per_atom": 0.38, "unenhanced_sommerfeld_coefficient_mJ_per_K2_per_mol_of_atoms": 0.89, "density_g_per_cm3": 4.96, "volume_Å3_per_atom": 18.25, "magnetic_order": "antiferromagnetic", "kind_of_order_is_decided_in_this_method": true, "net_moment_μB_per_formula_unit": 0.0, "dimensions_of_bonding": 3, "is_polar": false, "nearest_neighbours_Å": {"Fe–Si": 2.31, "Y–Si": 2.92}, "neighbours": {"Y1": "8 Si (4 at 3.01, 2 at 3.12 and 2 at 3.19 Å), 4 Fe at 3.54 Å and 4 Y at 3.71 Å", "Y2": "8 Si at 2.92 to 3.22 Å, 4 Fe (3 at 2.99 and 1 at 3.14 Å) and 3 Y (1 at 3.35 and 2 at 3.71 Å)", "Fe": "4 Si (2 at 2.31, 1 at 2.34 and 1 at 2.45 Å), 4 Y (3 at 2.99 and 1 at 3.14 Å) and 2 Fe at 3.13 Å", "Si1": "3 Fe (2 at 2.31 and 1 at 2.45 Å), 1 Si at 3.00 Å and 6 Y at 3.01 to 3.22 Å", "Si2": "1 Fe at 2.34 Å, 2 Si at 2.55 Å and 6 Y at 2.92 to 3.19 Å"}, "lowest_mixture_of_other_formulas": [{"formula": "YFe2Si2", "space_group": "I4/mmm", "share_of_atoms": 0.556, "formation_energy_eV_per_atom": -0.578, "structure_is_from": "the Materials Project"}, {"formula": "YSi", "space_group": "Cmcm", "share_of_atoms": 0.444, "formation_energy_eV_per_atom": -0.9, "structure_is_from": "the Materials Project"}], "energy_above_that_mixture_meV_per_atom": 66}, "notes_on_the_results": {"notes": ["In its magnetic order, a distortion shifts atoms by up to 0.03 Å, which is averaged out in the structure that is given."]}, "run_times": {"relaxation_and_ground_state": ["The learned potential PET-OMat, first guess at the structure, which DFT may not use (9 atoms): 12 s on 4 vCPUs (AMD EPYC).", "r²SCAN single point, 2 runs (9 atoms): 13 s (288 k-points, light settings) and 14 s (60 k-points, spin-polarised) on 4 vCPUs (AMD EPYC).", "r²SCAN single point, 23 runs (spin-polarised): from 8 s (9 atoms, 288 k-points, light settings) to 97 s (18 atoms, 315 k-points) on 16 vCPUs, summing to 7.7 min.", "r²SCAN relaxation, 3 runs (spin-polarised): from 28 s (9 atoms, 240 k-points, 7 steps) to 63 s (18 atoms, 140 k-points, 6 steps) on 16 vCPUs (AMD EPYC), summing to 2.1 min.", "r²SCAN single point with band energies (18 atoms, 315 k-points, bands at 370 k-points, spin-polarised): 2.2 min on 16 vCPUs (AMD EPYC).", "Together these used 3.2 vCPU-hours."]}}